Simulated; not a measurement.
{"material": "amorphous Sc₀.₉Mg₀.₁O₁.₄₅ on GaN", "family": "amorphous insulators on GaN and silicon carbide", "design": {"channel": "GaN", "host": "Sc", "guest": "Mg", "share": 0.1, "nitrogen": 0}, "what": "one cell of amorphous Sc₀.₉Mg₀.₁O₁.₄₅", "formula": "Mg4Sc40O64", "method": "Quenched from the melt with the learned potential PET-MAD, which also gave the vibrations, and relaxed with its cell in r²SCAN (our DFT code). The gap with vibrations is from one snapshot, so its difference from the gap at rest is noisy. A gap is at Γ. It passes over one filled level for every 20 anions, and up to as many empty ones that are spread over fewer than ten atoms. Our DFT code is version 0.2.0, and VASP is version 6.6.1, in our patched build r10. PET-MAD gives forces in two ways, as the gradient of its energy and by a quicker direct prediction, which needn't agree with it. This cell was quenched with the gradient, and the glasses in the method's own check against measurements with the direct forces. The optical permittivity is from r²SCAN in VASP.", "check_against_measurements": {"summary": "Barriers for holes were compared with 18 photoemission values from three groups, mostly of simple oxides on GaN. A change of insulator within one group's values was 0.63 eV off, against 1.03 eV for predicting no change, but among the metal oxides alone it was hardly better than predicting no change. Barriers for electrons failed the same check (1.6 eV off, no better than no change), and oxynitrides, the interface's own dipole and the other properties are unchecked.", "properties": {"barrier for holes": {"bar": "missed, with an error in a change of 0.63 eV, where 0.5 was allowed and predicting no change gives 1.03", "least_change_taken_as_resolved": "0.65 eV"}}, "failed": {"barrier for electrons": "an error in a change of 1.63 eV, against a bar of 0.50 and 1.60 for predicting no change"}}, "known_limit": "Against 12 measured cases on GaN and SiC, ten of this method's conduction edges were within about 0.8 eV, as often high as low. MgO's was about 3 eV too low, and that of an oxide of Al and Ti 1.5 eV too high. So a change in the barrier for electrons between insulators was no better than predicting none.", "caveats": ["By our own rule, a cell is partly crystallised if its cations' strongest Bragg peak is over half a perfect crystal's. Glassy ones have 0.15 to 0.4 of it, and some lie between.", "The hybrid's gaps of these glasses can miss those of real films by about 2 eV either way. Silica's is 9.9 eV against a measured 8.9 (Afanas'ev and Stesmans, 2000), and MgO's barriers on GaN are 2.3 eV for holes and 0.1 for electrons, against a measured 1.2 and 2.8 (Supardan and colleagues, 2019)."], "quench_ps": 13.8, "partly_crystallised": false, "density_g_cm3": 3.645, "optical_permittivity_zz": 4.117, "gap_ev": {"r2scan": 4.34, "hse06": 5.48, "dielectric_dependent_pbe0": 6.167, "dielectric_dependent_pbe0_with_vibrations": 6.0}, "cations": {"Mg": {"anions_around": 5.0, "median_bond_angstrom": 2.047}, "Sc": {"anions_around": 5.925, "median_bond_angstrom": 2.113}}, "largest_force_left_ev_angstrom": 0.045, "structure_from_learned_potential": {"lattice_angstrom": [[11.006, 0.0, 0.0], [0.0, 11.006, 0.0], [0.0, 0.0, 11.006]], "sites_fractional": [["O", 0.3033, 0.1682, 0.2846], ["O", 0.1727, 0.9524, 0.0663], ["O", 0.1954, 0.702, 0.1077], ["Sc", 0.7769, 0.863, 0.6263], ["O", 0.1102, 0.0028, 0.5877], ["O", 0.9197, 0.3043, 0.1922], ["Sc", 0.9135, 0.7144, 0.4638], ["Sc", 0.0457, 0.0688, 0.9907], ["Sc", 0.9877, 0.3696, 0.5026], ["O", 0.058, 0.2096, 0.4283], ["Sc", 0.0313, 0.3511, 0.0419], ["O", 0.3051, 0.5026, 0.6507], ["O", 0.2656, 0.8869, 0.2893], ["Sc", 0.6318, 0.3777, 0.8049], ["Sc", 0.9627, 0.6092, 0.7359], ["O", 0.6041, 0.166, 0.4355], ["Sc", 0.4269, 0.3749, 0.5908], ["Sc", 0.7947, 0.2063, 0.0893], ["O", 0.1449, 0.598, 0.7992], ["O", 0.5926, 0.4757, 0.6217], ["Sc", 0.4886, 0.2251, 0.2868], ["Sc", 0.6629, 0.1438, 0.62], ["Sc", 0.3544, 0.751, 0.1987], ["O", 0.5059, 0.318, 0.9292], ["O", 0.8595, 0.8905, 0.4584], ["O", 0.7515, 0.676, 0.5729], ["Sc", 0.4657, 0.1587, 0.8408], ["O", 0.9227, 0.0637, 0.128], ["O", 0.4319, 0.3591, 0.1562], ["O", 0.4177, 0.8773, 0.0789], ["Mg", 0.5977, 0.3963, 0.0742], ["O", 0.3743, 0.1072, 0.0018], ["O", 0.9205, 0.6759, 0.9123], ["O", 0.85, 0.104, 0.3416], ["Sc", 0.9404, 0.0716, 0.504], ["O", 0.4888, 0.72, 0.6435], ["Sc", 0.2906, 0.9251, 0.91], ["O", 0.928, 0.2055, 0.9302], ["O", 0.8064, 0.4935, 0.7591], ["Mg", 0.5246, 0.6958, 0.9751], ["O", 0.7483, 0.3562, 0.9737], ["O", 0.6946, 0.8962, 0.2501], ["O", 0.7176, 0.5386, 0.1322], ["Sc", 0.4318, 0.4992, 0.2739], ["Sc", 0.7048, 0.5336, 0.4738], ["Sc", 0.2949, 0.6958, 0.7273], ["Mg", 0.8633, 0.4924, 0.2363], ["O", 0.8035, 0.6431, 0.3367], ["O", 0.9725, 0.5206, 0.0966], ["O", 0.0554, 0.3241, 0.6738], ["Sc", 0.0387, 0.9176, 0.7459], ["O", 0.4952, 0.8136, 0.3489], ["Sc", 0.167, 0.889, 0.4458], ["Sc", 0.9039, 0.3219, 0.7809], ["O", 0.6075, 0.0465, 0.7882], ["O", 0.3193, 0.6192, 0.3465], ["O", 0.6592, 0.273, 0.2091], ["Sc", 0.3198, 0.293, 0.0159], ["O", 0.7444, 0.2336, 0.7666], ["O", 0.9979, 0.4404, 0.8795], ["O", 0.4139, 0.7832, 0.8547], ["O", 0.9258, 0.8108, 0.1499], ["Sc", 0.171, 0.5956, 0.4651], ["Sc", 0.32, 0.0277, 0.1675], ["O", 0.5265, 0.2551, 0.6886], ["O", 0.7003, 0.0641, 0.0143], ["O", 0.3687, 0.0166, 0.7532], ["O", 0.8546, 0.0229, 0.6747], ["O", 0.2868, 0.2645, 0.8218], ["Sc", 0.8091, 0.5274, 0.9677], ["O", 0.0514, 0.977, 0.3261], ["Sc", 0.2357, 0.2753, 0.4111], ["Sc", 0.6591, 0.6911, 0.2259], ["O", 0.1383, 0.4298, 0.4027], ["O", 0.1367, 0.053, 0.8348], ["Sc", 0.5929, 0.9667, 0.3811], ["O", 0.8348, 0.2282, 0.5452], ["O", 0.1377, 0.2085, 0.0938], ["O", 0.6826, 0.8068, 0.7778], ["Sc", 0.4393, 0.7015, 0.4703], ["Sc", 0.5206, 0.891, 0.73], ["O", 0.4818, 0.6283, 0.1423], ["O", 0.4181, 0.364, 0.4044], ["Sc", 0.0976, 0.8348, 0.193], ["O", 0.5033, 0.0484, 0.2362], ["Sc", 0.023, 0.1534, 0.251], ["O", 0.6128, 0.5589, 0.8873], ["O", 0.6657, 0.7834, 0.0469], ["O", 0.1844, 0.8246, 0.8009], ["O", 0.9216, 0.947, 0.8966], ["O", 0.0025, 0.5608, 0.5547], ["Sc", 0.1841, 0.4152, 0.7795], ["Sc", 0.227, 0.1281, 0.6969], ["Sc", 0.5919, 0.9501, 0.1032], ["Sc", 0.8418, 0.8168, 0.9948], ["O", 0.5641, 0.5799, 0.3735], ["Mg", 0.8673, 0.9397, 0.2704], ["O", 0.0789, 0.736, 0.3815], ["Sc", 0.6413, 0.6335, 0.7205], ["O", 0.616, 0.9525, 0.5678], ["O", 0.297, 0.2377, 0.5713], ["O", 0.2631, 0.749, 0.5483], ["Sc", 0.7591, 0.2489, 0.3707], ["Sc", 0.7841, 0.0705, 0.8491], ["O", 0.2015, 0.4348, 0.9893], ["Sc", 0.0988, 0.601, 0.9886], ["O", 0.8298, 0.4182, 0.4025], ["O", 0.9502, 0.7776, 0.6613]]}, "structure_after_r2scan": {"lattice_angstrom": [[10.863, -0.067, 0.016], [-0.067, 11.168, 0.122], [0.016, 0.122, 10.963]], "sites_fractional": [["O", 0.3019, 0.1696, 0.2823], ["O", 0.1701, 0.9533, 0.0685], ["O", 0.1964, 0.7044, 0.1091], ["Sc", 0.7777, 0.8612, 0.6248], ["O", 0.1134, 0.0027, 0.587], ["O", 0.917, 0.3001, 0.1951], ["Sc", 0.9155, 0.7142, 0.4651], ["Sc", 0.0456, 0.0694, 0.9911], ["Sc", 0.9864, 0.3669, 0.5025], ["O", 0.0559, 0.2105, 0.425], ["Sc", 0.0322, 0.3512, 0.0431], ["O", 0.2952, 0.5027, 0.6335], ["O", 0.2658, 0.8876, 0.2902], ["Sc", 0.6315, 0.3783, 0.7988], ["Sc", 0.9639, 0.6089, 0.7366], ["O", 0.6021, 0.1675, 0.4335], ["Sc", 0.423, 0.3733, 0.5878], ["Sc", 0.7926, 0.2054, 0.086], ["O", 0.1494, 0.5978, 0.7988], ["O", 0.5871, 0.4788, 0.6244], ["Sc", 0.4891, 0.2254, 0.2859], ["Sc", 0.6633, 0.1439, 0.6157], ["Sc", 0.3552, 0.7538, 0.2031], ["O", 0.5066, 0.3169, 0.9266], ["O", 0.861, 0.888, 0.4581], ["O", 0.7493, 0.6768, 0.5735], ["Sc", 0.4705, 0.1569, 0.8419], ["O", 0.9188, 0.0639, 0.1276], ["O", 0.4321, 0.3641, 0.154], ["O", 0.4152, 0.8831, 0.0806], ["Mg", 0.5981, 0.3957, 0.0701], ["O", 0.3725, 0.1096, 0.001], ["O", 0.9234, 0.6734, 0.9138], ["O", 0.845, 0.0986, 0.3414], ["Sc", 0.9412, 0.0686, 0.5019], ["O", 0.4856, 0.7201, 0.6489], ["Sc", 0.2904, 0.9249, 0.9149], ["O", 0.9285, 0.2061, 0.9303], ["O", 0.8043, 0.4946, 0.7588], ["Mg", 0.5275, 0.6949, 0.9754], ["O", 0.7521, 0.3568, 0.971], ["O", 0.6928, 0.8921, 0.2509], ["O", 0.7187, 0.5387, 0.1323], ["Sc", 0.4326, 0.5016, 0.2725], ["Sc", 0.7064, 0.5331, 0.4768], ["Sc", 0.2936, 0.7035, 0.7299], ["Mg", 0.865, 0.4926, 0.2385], ["O", 0.8071, 0.6399, 0.3386], ["O", 0.9771, 0.5167, 0.0991], ["O", 0.0517, 0.327, 0.6754], ["Sc", 0.0375, 0.9187, 0.7463], ["O", 0.4917, 0.816, 0.3554], ["Sc", 0.1689, 0.8868, 0.4475], ["Sc", 0.902, 0.3256, 0.7866], ["O", 0.6096, 0.0449, 0.7852], ["O", 0.3205, 0.6183, 0.3495], ["O", 0.6581, 0.2716, 0.2046], ["Sc", 0.3227, 0.2932, 0.0121], ["O", 0.7442, 0.2343, 0.7645], ["O", 0.9985, 0.4434, 0.8807], ["O", 0.4143, 0.7862, 0.8592], ["O", 0.923, 0.8103, 0.151], ["Sc", 0.1745, 0.5906, 0.4739], ["Sc", 0.319, 0.0293, 0.1696], ["O", 0.5266, 0.2547, 0.6856], ["O", 0.694, 0.0691, 0.0107], ["O", 0.3705, 0.0177, 0.7562], ["O", 0.8578, 0.0186, 0.6743], ["O", 0.2874, 0.2677, 0.8172], ["Sc", 0.8096, 0.5266, 0.968], ["O", 0.0517, 0.977, 0.3256], ["Sc", 0.2345, 0.2778, 0.4062], ["Sc", 0.6634, 0.6913, 0.226], ["O", 0.1369, 0.4308, 0.4047], ["O", 0.1362, 0.0521, 0.8343], ["Sc", 0.5933, 0.967, 0.3804], ["O", 0.8331, 0.2214, 0.5412], ["O", 0.1366, 0.2077, 0.0926], ["O", 0.6827, 0.8046, 0.7787], ["Sc", 0.4415, 0.6972, 0.4736], ["Sc", 0.5215, 0.8918, 0.7307], ["O", 0.4838, 0.6361, 0.146], ["O", 0.4192, 0.3642, 0.4016], ["Sc", 0.0964, 0.8314, 0.1967], ["O", 0.5042, 0.0496, 0.2361], ["Sc", 0.0233, 0.1502, 0.2495], ["O", 0.6119, 0.5578, 0.8909], ["O", 0.6662, 0.7861, 0.047], ["O", 0.1824, 0.8254, 0.8064], ["O", 0.9206, 0.9481, 0.8986], ["O", 0.9997, 0.5594, 0.5562], ["Sc", 0.1832, 0.416, 0.7768], ["Sc", 0.2296, 0.1267, 0.6968], ["Sc", 0.5914, 0.9499, 0.1036], ["Sc", 0.8435, 0.8128, 0.9922], ["O", 0.5662, 0.5816, 0.3743], ["Mg", 0.8668, 0.9393, 0.2688], ["O", 0.0817, 0.736, 0.3833], ["Sc", 0.6384, 0.6346, 0.7223], ["O", 0.6165, 0.9527, 0.5674], ["O", 0.2942, 0.2379, 0.5672], ["O", 0.2635, 0.751, 0.5498], ["Sc", 0.7625, 0.2474, 0.365], ["Sc", 0.7853, 0.0717, 0.8472], ["O", 0.2043, 0.4341, 0.988], ["Sc", 0.1039, 0.5994, 0.9899], ["O", 0.8272, 0.4159, 0.4041], ["O", 0.9527, 0.7762, 0.6618]]}, "run_times": ["r²SCAN and HSE06 on the channel's crystal in our DFT code (4 atoms): 11 s on 16 vCPUs (Intel Xeon).", "melt and quench of the insulator on the channel with PET-MAD, 10 runs (292 atoms): 601 to 1,664 s each on 16 vCPUs (AMD EPYC, Intel Xeon).", "r²SCAN relaxation of the stack in our DFT code, 10 runs (382 atoms): 345 to 812 s each on 16 vCPUs (AMD EPYC, Intel Xeon).", "melt, quench and vibrations of the glass with PET-MAD, on its energy's gradient, 6 runs (108 atoms): 1,767 to 1,915 s each on 4 vCPUs (Intel Xeon).", "r²SCAN relaxation of the glass in our DFT code, 6 runs (108 atoms): 91 to 303 s each on 16 vCPUs (AMD EPYC, Intel Xeon).", "levels of the glass in our DFT code, once with HSE06 and twice with dielectric-dependent PBE0, 6 runs (108 atoms): 228 to 357 s each on 16 vCPUs (AMD EPYC)."]}